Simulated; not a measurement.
{"formula": "NdBr3", "space_group": "Cmcm", "property": "Seebeck coefficient against doping and temperature", "of": {"carriers": "electrons"}, "method": {"name": "Boltzmann equation at a constant relaxation time, on r²SCAN's bands with spin–orbit coupling and without rVV10", "program": "VASP 6.6.1 and BoltzTraP2 26.3.1", "known_error": "In our only tests with gaps over 1 eV in r²SCAN, on three oxides and TiCoSb, whose gaps reach 2.2 eV, it fell short of all 14 measured coefficients, typically by a third. Our checks add no k-points between the lines that a note describes, so a value can occasionally be off by several times what they show, above all where many bands cross near an edge, as in a supercell."}, "notes": ["The bands are VASP's, with its own PAW files, since our DFT code can't give spin–orbit coupling with the PAW files that we made to hold 4f in the core. So their gap without the coupling can differ from the ground state's.", "Each mass is that of one parabolic band with as many electrons and the same conductivity or Seebeck coefficient.", "The values without an axis are for grains of all orientations side by side.", "While one sign of carrier conducts, the coefficient depends on how the relaxation time changes with energy, and not on its length. The second set of values has scattering in proportion to the density of states, which in doped crystals missed measurements by more, nearly always falling short, and sometimes had the wrong sign.", "The highest power factor is sought among the dopings of 10¹⁷ to 10²¹ per cm³ that give the coefficient the carriers' own sign, and leave the Fermi level within 0.5 eV of the gap.", "Doping only moves the Fermi level in the static crystal's bands, which is crude at 10²¹ per cm³. Phonon drag and polarons are left out, and whether the crystal can be so doped or so heated isn't calculated.", "The remaining notes are on the crystal's structure and ground state.", "Nd is calculated as trivalent, with its 4f electrons held in the core, so their moment and levels are left out. Its PAW file is pslibrary's, regenerated with an added f projector that was set by agreement with VASP.", "The gap in r²SCAN+rVV10 is usually too narrow, but the 4f levels that are left out, above all Pr's and Tb's, can really lie inside a wide gap, and make the real one narrower still."], "structure": {"cell": {"a": 4.113, "b": 12.658, "c": 9.165}, "sites": [["Nd", "4c", 0, 0.2433, 0.25], ["Br", "4c", 0, 0.5801, 0.25], ["Br", "8f", 0, 0.1447, 0.5648]], "relaxed_in": "r²SCAN+rVV10", "starting_structure": "a calculated one from the Materials Project"}, "values": {"net_doping_per_cm3": [1e+18, 1e+19, 1e+20, 1e+21], "seebeck_coefficient_microvolt_per_K": {"300 K": [-506, -310, -132, -35], "600 K": [-595, -398, -207, -69], "900 K": [-649, -451, -257, -98]}, "seebeck_coefficient_with_scattering_by_density_of_states_microvolt_per_K": {"300 K": [-464, -269, -100, -5], "600 K": [-549, -352, -164, -23], "900 K": [-596, -398, -204, -44]}, "seebeck_coefficient_by_axis_microvolt_per_K": {"a": {"300 K": [-510, -314, -136, -42], "600 K": [-603, -405, -215, -82], "900 K": [-663, -465, -272, -117]}, "b": {"300 K": [-507, -311, -132, -35], "600 K": [-595, -398, -207, -66], "900 K": [-647, -449, -255, -88]}, "c": {"300 K": [-501, -304, -125, -19], "600 K": [-583, -385, -194, -40], "900 K": [-628, -429, -234, -61]}}, "conductivity_over_relaxation_time_1e18_per_ohm_m_s": {"300 K": [0.026, 0.26, 2.6, 24], "600 K": [0.026, 0.26, 2.6, 23], "900 K": [0.025, 0.25, 2.5, 22]}, "conductivity_over_relaxation_time_by_axis_1e18_per_ohm_m_s": {"a": {"300 K": [0.031, 0.31, 3.2, 34], "600 K": [0.032, 0.32, 3.2, 34], "900 K": [0.033, 0.33, 3.3, 34]}, "b": {"300 K": [0.026, 0.26, 2.7, 24], "600 K": [0.026, 0.26, 2.6, 24], "900 K": [0.025, 0.25, 2.5, 22]}, "c": {"300 K": [0.021, 0.21, 2.0, 14], "600 K": [0.02, 0.2, 1.9, 13], "900 K": [0.018, 0.18, 1.7, 12]}}, "fermi_level_above_the_conduction_band_bottom_eV": {"300 K": [-0.09, -0.02, 0.06, 0.32], "600 K": [-0.23, -0.11, 0.03, 0.3], "900 K": [-0.39, -0.21, -0.02, 0.28]}, "conductivity_mass_in_electron_masses": {"300 K": [1.1, 1.1, 1.1, 1.2], "600 K": [1.1, 1.1, 1.1, 1.2], "900 K": [1.1, 1.1, 1.1, 1.3]}, "seebeck_mass_in_electron_masses": {"300 K": [1.1, 1.1, 1.1, 1.2], "600 K": [1.1, 1.1, 1.1, 1.2], "900 K": [1.1, 1.1, 1.1, 1.2]}, "highest_power_factor_over_relaxation_time_1e10_W_per_m_K2_s": {"300 K": 4.6, "600 K": 13, "900 K": 23}, "doping_at_that_power_factor_per_cm3": {"300 K": 1e+20, "600 K": 3e+20, "900 K": 5e+20}, "seebeck_coefficient_at_that_power_factor_microvolt_per_K": {"300 K": -129, "600 K": -130, "900 K": -135}, "gap_of_these_bands_eV": 2.92}, "ground_state": {"method": "r²SCAN+rVV10", "program": "our DFT code", "energy_above_hull_meV_per_atom": 0, "magnetic_order_without_4f_moments": "none"}, "notes_on_the_results": {"notes": ["The bands have a gap of 2.92 eV, against a gap of 3.03 eV without spin–orbit coupling. The 4f electrons of Nd are held in the core. That leaves out their moments, which would scatter the carriers, and their levels, which may lie in the gap and trap them.", "Within 0.3 eV of their bottom, the conduction bands have minima at the zone-boundary point k = (0, 1, 0) (one valley). Here k is in the reciprocal axes of the conventional cell. Valleys with a barrier of under 15 meV between them count as one. Where two bands cross, the interpolation can make the crossing look like a valley.", "The sums count the calculated bands' states within 1.2 eV of the band edges, with BoltzTraP2's limit on the Fermi function's argument (fd._FD_XMAX) set to 60. For the second set, our script finds the mean squared velocity at each energy in bins of 0.005 meV, on up to eight randomly shifted k-meshes.", "BoltzTraP2 interpolated the bands from 415 k-points that symmetry leaves distinct, and misses further points near the edges by about 1 meV. The crystal's lattice planes lie up to 9.2 Å apart, so each k-point near a band edge was put on a line of 12 across the zone, at right angles to those planes. As a check, the sums were repeated with lines of half as many, and with a Fourier series that is smoother from one line to the next, each time with other random shifts. That changes the given tables of Seebeck coefficients and conductivities by 4% or less, with a coefficient's size taken as at least 86 μV/K and at most 500."]}, "run_times": {"this_property": ["VASP, r²SCAN single point, 2 runs (8 atoms): 60 s (24 k-points, light settings) and 2.6 min (96 k-points) on 4 vCPUs (AMD EPYC).", "VASP, r²SCAN single point with band energies (8 atoms, 48 k-points, bands at 71 k-points): 6.0 min on 4 vCPUs (AMD EPYC).", "VASP, r²SCAN+SOC single point with band energies, 5 runs (8 atoms, 48 k-points): from 5.0 min (bands at 35 k-points) to 24 min (bands at 139 k-points) on 16 vCPUs, summing to 72 min.", "BoltzTraP2, band interpolation and Boltzmann transport, 3 runs (8 atoms, 10 bands): from 16 s (415 irreducible k-points) to 17 s (281 irreducible k-points) on 4 vCPUs (Intel Xeon), summing to 49 s.", "BoltzTraP2, band interpolation and search for valleys (8 atoms, 10 bands, 142 irreducible k-points): 2 s on 4 vCPUs (Intel Xeon).", "Together these used 20 vCPU-hours."]}}